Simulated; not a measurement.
{"formula": "Sr2ScO4", "space_group": "I4/mmm", "property": "plasma frequency and Fermi velocity", "method": {"name": "r²SCAN", "program": "The DFT code and BoltzTraP2 26.3.1", "known_error": "In our tests on 28 metals, its plasma frequencies missed the measured ones by 13% in the median and were mostly too high, most of all in the magnets Fe and FeSn, at 1.7 and 2.6 times the measured."}, "notes": ["BoltzTraP2 interpolated the bands from 3159 irreducible k-points. The sums over the Fermi surface are at 300 K, without spin–orbit coupling. The plasma frequency is Drude's, unscreened. All electrons are taken to have one mean free path λ, which isn't calculated. Correlations that make electrons heavier are left out.", "These are the figures of the magnetic order that is given, and can change much with that order.", "The remaining notes are on the crystal's structure and ground state.", "r²SCAN can give a metal moments that are too large, or that the real one lacks, and can choose the wrong order."], "caution": "The crystal's structure or ground state is in some doubt; see the notes after the results.", "values": {"plasma_frequency_eV": 1.26, "rms_fermi_velocity_1e5_m_per_s": 1.38, "resistivity_times_mean_free_path_1e-16_ohm_m2": 48.4, "lowest_plasma_frequency_eV": 1.17, "highest_plasma_frequency_eV": 1.43, "resistivity_times_mean_free_path_along_best_axis_1e-16_ohm_m2": 40.9, "resistivity_times_mean_free_path_along_worst_axis_1e-16_ohm_m2": 53.3, "spin_polarisation_of_current_percent": -100}, "structure": {"cell": {"a": 4.085, "c": 12.607}, "sites": [["Sr", "4e", 0, 0, 0.3598], ["Sc", "2a", 0, 0, 0], ["O", "4c", 0, 0.5, 0], ["O", "4e", 0, 0, 0.1673]], "relaxed_in": "r²SCAN", "starting_structure": "a calculated one from the Alexandria database"}, "ground_state": {"method": "r²SCAN", "program": "dft", "energy_above_hull_meV_per_atom": 111, "magnetic_order": "ferromagnetic"}, "notes_on_the_results": {"notes": ["The plasma frequency is 1.17 eV in the ab plane and 1.43 along c, with a root mean square of 1.26.", "The resistivity times λ is 53.3 × 10⁻¹⁶ Ω m² in the ab plane and 40.9 along c, with a harmonic mean of 48.4.", "The mean plasma frequency is 0.00 eV for the majority spin and 1.26 eV for the minority spin, which add in squares. In these sums the two spins have 0.00 and 0.48 states per eV and atom. With one relaxation time, the current's spin polarisation is 100%, in favour of the minority spin.", "The remaining notes are on the crystal's structure and ground state.", "The crystal's carriers and moments are those of holes in its anions' p bands. A functional without exact exchange spreads such holes too far, and so can a hybrid on the same symmetric structure. A real crystal would probably trap them, on single anions or in bonds between two, and not be a magnetic metal."]}, "run_times": {"this_property": ["r²SCAN single point with band energies, 11 runs (7 atoms, 800 k-points, spin-polarised): from 12 s (bands at 180 k-points) to 24 s (bands at 1,053 k-points) on 16 vCPUs (AMD EPYC), summing to 3.0 min.", "BoltzTraP2, band interpolation and Boltzmann transport, 5 runs (7 atoms, 8 bands): from 3 s (87 irreducible k-points) to 74 s (3,159 irreducible k-points) on 4 vCPUs (AMD EPYC), summing to 96 s.", "Together these used 54 vCPU-minutes."]}}